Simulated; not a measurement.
{"material": "a (001) superlattice of rutile TiO₂ and HfO₂, with 7 and 1 planes of cations in turn, stress-free", "wanted": "its permittivity, soft modes and gap, as a capacitor's dielectric", "series": ["a (001) superlattice of rutile TiO₂ and another oxide, with 7 and 1 planes of cations in turn, stress-free: that oxide changes", "a (001) superlattice of rutile TiO₂ and HfO₂, stress-free: the number of planes of each changes", "a (hkl) superlattice of rutile TiO₂ and HfO₂, with 7 and 1 planes of cations in turn, stress-free: the layers' plane changes"], "method": "Plane-wave PAW DFT in VASP 6.6.1 (a patched build, r10), at 0 K and without spin, in a neutral periodic cell, Ti₁₄Hf₂O₃₂. It has a cutoff of 600 eV, mostly the GW potentials, a correction for Pulay stress, and 8 k-points, moved a quarter of a step off Γ. The learned potential PET-MAD searched for distortions from 34 shaken starts, and PBEsol relaxed its lowest 2 minima and went on from the lowest. Each functional relaxed the atoms and the lattice itself, and went on downhill wherever a vibration at Γ was unstable, alone or with a strain, whose stiffness was taken from the learned potential. So only distortions with this cell's period were tried. Force constants are by central differences: along all 141 directions in PBEsol, and along the soft and polar ones (22 in r²SCAN+rVV10 and 25 in the LDA) in the others, with PBEsol's between the rest. Optical permittivities and Born charges are by perturbation theory, which VASP doesn't have for meta-GGAs. So each permittivity that is labelled r²SCAN+rVV10 has that functional's structure and forces, but PBEsol's optical part and Born charges on that structure. For fields of 1 MV/cm, the atoms are relaxed at fixed strain under the field's forces on their zero-field Born charges, with the symmetry that the field leaves. Gaps are on a finer mesh through Γ. A hybrid's is for the r²SCAN+rVV10 structure, as PBEsol's gap there plus the hybrid's change from it on a coarse mesh. The dielectric-dependent hybrid is PBE0 with its share of exact exchange set to 1 over PBEsol's mean optical permittivity there.", "definitions": "Permittivities are relative and at fixed strain, for one domain with classical ions at 0 K, and have no part from moving walls, hopping defects or carriers. a, b and c are the conventional axes of the ideal rutile structure, as this cell deforms them. Where it shears them, values along a, b and c are along the three perpendicular directions that lie nearest to them. A mean is a third of the trace. A numerical range is for every force constant being 0.1 eV/Å² stiffer or softer, and a permittivity is given as over a value where a direction that carries a dipole is too flat to resolve. The permittivity between two fields is the change in electric displacement over the change in field, each applied to the relaxed cell. An axis's soft mode is the lowest transverse vibration that gives at least a tenth of the ions' permittivity along it, or else the one that gives most. Where several give about a tenth, a slight change in the forces can change which that is. A negative frequency is an imaginary one. A polar distortion is one that allows a polarisation which the ions on their ideal sites wouldn't, and may be only a dopant's off-centring. Shifts are from the nearest ideal sites, less the anions' mean shift. Their polarisation has no part from the electrons, and includes that of the atoms that move around a dopant or vacancy, which isn't ferroelectricity. Space groups hold within 0.012 Å, and coordinations are Hoppe's effective ones. A cell's framework is the bonds of the cations on Ti's sites, up to 1.3 times each one's mean length. The cell counts as its phase while it keeps most of the ideal framework's bonds, gains few others, and keeps roughly its shape, so it may be tilted, distorted, or rebuilt around a dopant.", "known_errors": ["Against measurements, where the first method is judged by marks that were set beforehand. In these checks alone, a cell with any polar distortion counts as having a 1/ε of 0, since none of the measured crystals is ferroelectric.", "1/ε of rutile, anatase, SnO₂ and GeO₂ at room temperature, in r²SCAN+rVV10, PBEsol and the LDA: 7 values are off by a mean 27%, 31% and 21%, or with signs −23%, −31% and −19% (mark 20%). That misses.", "1/ε of rutile, titanates and BaZrO₃ under 50 K, in r²SCAN+rVV10, PBEsol and the LDA: 6 values are off by a mean 32%, 49% and 31%, or with signs −27%, −49% and −2.7% (mark 20%). That misses.", "1/ε between undoped oxides or their axes, in r²SCAN+rVV10, PBEsol and the LDA: 20 changes are off by 23%, 24% and 26% of their mean size (mark 50%); the sign is right in 20, 20 and 20 of 20 (mark 80%). That passes. Scored again afterwards, with each polar cell's own permittivity: 20 changes are off by 24%, 26% and 26% of their mean size; the sign is right in 20, 19 and 20 of 20.", "SrTiO₃'s permittivity between ±1 MV/cm at room temperature, from a fit that is probably extrapolated, and which of two directions in rutile a field lowers more, in r²SCAN+rVV10, PBEsol and the LDA: 1 value is off by 39%, 54% and 17%, or with signs 39%, 54% and 17% (mark 30%); the sign is right in 1, 1 and 1 of 1 (mark 100%). That misses.", "Undoped oxides' soft modes at room temperature, in r²SCAN+rVV10, PBEsol and the LDA: 11 values are off by a mean 17%, 27% and 15%, or with signs −14%, −27% and −9% (mark 15%). That misses.", "Undoped oxides' lattice constants at room temperature, in r²SCAN+rVV10, PBEsol and the LDA: 12 values are off by a mean 0.2%, 0.3% and 1.2%, or with signs −0.2%, −0.3% and −1.2% (mark 0.5%). That passes.", "Undoped oxides' optical permittivity, which for the first method is PBEsol's on its structure, in r²SCAN+rVV10, PBEsol and the LDA: 7 values are off by a mean 15%, 16% and 15%, or with signs 15%, 16% and 15% (mark 10%). That misses.", "Undoped oxides' gaps, mostly optical ones, in HSE06, the dielectric-dependent hybrid, r²SCAN+rVV10, PBEsol and the LDA: 18 values are off by a mean 8%, 6%, 29%, 42% and 40%, or with signs −2.6%, 3.0%, −29%, −42% and −40% (mark 10%); 11 changes are off by 38%, 20%, 38%, 48% and 43% of their mean size (mark 50%); the sign is right in 10, 11, 10, 9 and 10 of 11 (mark 80%). That passes.", "No superlattice has a check against measurements.", "Undoped rutile TiO₂ is much too soft here. Its permittivity in r²SCAN+rVV10 is about 270 along a and 440 along c, against a measured 90 and 167 at room temperature, and 115 and 251 at 4 K (Samara and Peercy). So it probably turns polar too readily with strain or dopants. In PBEsol even the stress-free crystal distorts, by its vibration at (½, ½, ¼), which the real one doesn't.", "A ferroelectric cell's permittivity is that of one frozen domain. So a dopant or strain that makes it more polar can lower it here, and yet raise it at room temperature, by bringing the Curie point nearer. No such permittivity has a check against measurements.", "A finer k-mesh moved a soft mode's force constant by up to 0.1 eV/Å² in rutile, anatase and SrTiO₃, which is about 3% of a permittivity of 100, and 30% of one of 1,000. Equivalent axes can differ by as much. Four cases were repeated whole on finer meshes, which moved their gaps by under 1%.", "In the first 63 repeats in Quantum ESPRESSO, with other potentials, PBEsol's 1/ε differed by a median 3%. Soft crystals differed more: KTaO₃'s permittivity was about 330 here and 2,500 there, and BaO's 109 and 75.", "The learned potential slightly favours polar forms. Of the first 135 cells that were searched again from another seed, two ended lower, by 1 and 4 meV per formula unit. "], "static_permittivity_normal_to_the_layers": {"r²SCAN+rVV10": 259, "PBEsol": 338, "LDA": 231}, "static_permittivity_along_a_b_c": {"r²SCAN+rVV10": [152, 152, 259], "PBEsol": [164, 164, 338], "LDA": [145, 145, 231]}, "mean_static_permittivity": {"r²SCAN+rVV10": 188, "PBEsol": 222, "LDA": 174}, "principal_static_permittivities": {"r²SCAN+rVV10": [147, 157, 259], "PBEsol": [155, 173, 338], "LDA": [131, 160, 231]}, "optical_permittivity_along_a_b_c": {"PBEsol on the r²SCAN+rVV10 structure": [6.8, 6.8, 8.05], "PBEsol": [6.69, 6.69, 7.99], "LDA": [6.91, 6.91, 8.13]}, "normal to the layers": {"static_permittivity's_numerical_range": {"r²SCAN+rVV10": [238, 286], "PBEsol": [299, 394], "LDA": [216, 250]}, "permittivity_between_fields_of_±1_MV_per_cm": {"r²SCAN+rVV10": 214, "PBEsol": 249, "LDA": 206}, "polarisation_gained_in_each_field_uC_per_cm2": {"r²SCAN+rVV10": [18.88, 18.88], "PBEsol": [21.97, 21.97], "LDA": [18.13, 18.13]}, "energy_stored_in_each_field_J_per_cm3": {"r²SCAN+rVV10": [8.59, 8.59], "PBEsol": [9.63, 9.63], "LDA": [8.58, 8.58]}}, "soft_mode_along_a_b_c_per_cm": {"r²SCAN+rVV10": [51, 51, 72], "PBEsol": [46, 46, 62], "LDA": [54, 54, 74]}, "its_share_of_the_ions'_permittivity": {"r²SCAN+rVV10": [0.23, 0.23, 0.55], "PBEsol": [0.21, 0.21, 0.66], "LDA": [0.23, 0.23, 0.16]}, "the_cell's_lowest_and_highest_optical_vibration_per_cm": {"PBEsol": [41, 803]}, "gap_eV": {"r²SCAN+rVV10": 2.36, "PBEsol": 2.01, "LDA": 1.95, "HSE06": 3.53, "dielectric-dependent hybrid": 3.24}, "dielectric-dependent_hybrid's_share_of_exact_exchange": 0.139, "space_group": {"r²SCAN+rVV10": "Pmna", "PBEsol": "Pmna", "LDA": "Pmna"}, "a_b_c_A": {"r²SCAN+rVV10": [4.619, 4.619, 2.988], "PBEsol": [4.63, 4.63, 2.978], "LDA": [4.585, 4.585, 2.956]}, "angles_deg": {"r²SCAN+rVV10": [90.0, 90.0, 90.5], "PBEsol": [90.0, 90.0, 90.6], "LDA": [90.0, 90.0, 90.4]}, "volume_per_formula_unit_A3": {"r²SCAN+rVV10": 31.87, "PBEsol": 31.91, "LDA": 31.08}, "mean_polar_shift_of_Ti_along_a_b_c_A": {"r²SCAN+rVV10": [0.0, 0.0, 0.0], "PBEsol": [0.0, 0.0, 0.0], "LDA": [0.0, 0.0, 0.0]}, "what_explains_them_in_r²SCAN+rVV10": {"by_element": {"Ti": {"mean_bond_A": 1.953, "shortest_bond_A": 1.88, "coordination": 5.9, "largest_shift_A": 0.14, "mean_PBEsol_born_charge_along_a_b_c_e": [6.03, 6.03, 7.26]}, "Hf": {"mean_bond_A": 2.062, "shortest_bond_A": 2.054, "coordination": 6.0, "largest_shift_A": 0.0, "mean_PBEsol_born_charge_along_a_b_c_e": [5.79, 5.79, 7.59]}, "O": {"largest_shift_A": 0.12, "mean_PBEsol_born_charge_along_a_b_c_e": [-3.0, -3.0, -3.65]}}, "framework's_bonds": {"ideal": 96, "lost": 0, "new": 0}, "valence_edge": {"over_the_mean_potential_at_the_oxygen_cores_eV": 122.71, "elements'_shares": {"O": 0.97}}, "conduction_edge": {"over_the_mean_potential_at_the_oxygen_cores_eV": 125.07, "elements'_shares": {"Ti": 0.95}}}, "changes": {"from": "rutile TiO₂, stress-free", "1000 over the mean static permittivity": {"r²SCAN+rVV10": 2.2, "PBEsol": 2.4, "LDA": 1.7, "methods_agree_on_the_sign": "yes"}, "the gap, in eV": {"r²SCAN+rVV10": 0.15, "PBEsol": 0.14, "LDA": 0.11, "HSE06": 0.13, "dielectric-dependent hybrid": 0.24, "methods_agree_on_the_sign": "yes"}}, "r²SCAN+rVV10_structure": {"cell_A": [[4.599, 4.599, 0.0], [4.64, -4.64, 0.0], [0.0, 0.0, -11.951]], "fractional_positions": {"Ti": "0.0000 0.5193 0.8696; 0.0000 0.5000 0.6250; 0.0000 0.4807 0.3804; 0.5000 0.9807 0.8696; 0.0000 0.0129 0.7483; 0.5000 0.0000 0.6250; 0.0000 0.9871 0.5017; 0.5000 0.0193 0.3804; 0.0000 0.9881 0.2539; 0.0000 0.0119 0.9961; 0.5000 0.4871 0.7483; 0.5000 0.5129 0.5017; 0.5000 0.5119 0.2539; 0.5000 0.4881 0.9961", "Hf": "0.0000 0.5000 0.1250; 0.5000 0.0000 0.1250", "O": "0.0000 0.1953 0.8720; 0.0000 0.8058 0.8716; 0.1954 0.5001 0.7476; 0.0000 0.1952 0.6249; 0.0000 0.8048 0.6251; 0.1954 0.4999 0.5024; 0.0000 0.1942 0.3784; 0.0000 0.8047 0.3780; 0.2002 0.4988 0.2592; 0.0000 0.1869 0.1242; 0.0000 0.8131 0.1258; 0.2002 0.5012 0.9908; 0.5000 0.3047 0.8720; 0.3046 0.9999 0.7476; 0.6954 0.9999 0.7476; 0.5000 0.3048 0.6249; 0.3046 0.0001 0.5024; 0.6954 0.0001 0.5024; 0.5000 0.3058 0.3784; 0.2998 0.0012 0.2592; 0.7002 0.0012 0.2592; 0.5000 0.3131 0.1242; 0.2998 0.9988 0.9908; 0.7002 0.9988 0.9908; 0.5000 0.6942 0.8716; 0.5000 0.6952 0.6251; 0.5000 0.6953 0.3780; 0.5000 0.6869 0.1258; 0.8046 0.5001 0.7476; 0.8046 0.4999 0.5024; 0.7998 0.4988 0.2592; 0.7998 0.5012 0.9908"}}, "run_times": ["a search with the learned potential PET-MAD (48 atoms): 214 s on 16 vCPUs (Intel Xeon).", "PBEsol relaxation in VASP, 3 runs (48 atoms): 461 to 566 s each on 32 vCPUs (AMD EPYC).", "PBEsol forces on displaced atoms in VASP, 5 runs (48 atoms): 1,589 to 1,903 s each on 32 vCPUs (AMD EPYC, Intel Xeon).", "r²SCAN+rVV10 relaxation in VASP, 2 runs (48 atoms): 1,271 to 1,972 s each on 32 vCPUs (AMD EPYC).", "PBEsol permittivity and Born charges by perturbation theory in VASP, 2 runs (48 atoms): 2,984 to 4,469 s each on 32 vCPUs (AMD EPYC).", "r²SCAN+rVV10 forces on displaced atoms in VASP, 4 runs (48 atoms): 967 to 1,527 s each on 32 vCPUs (AMD EPYC, Intel Xeon).", "r²SCAN+rVV10 relaxation under constant forces in VASP, 3 runs (48 atoms): 1,262 to 2,130 s each on 32 vCPUs (AMD EPYC, Intel Xeon).", "r²SCAN+rVV10 levels on a fine mesh in VASP (48 atoms): 658 s on 32 vCPUs (Intel Xeon).", "PBEsol relaxation under constant forces in VASP, 2 runs (48 atoms): 422 to 1,302 s each on 32 vCPUs (AMD EPYC).", "PBEsol levels on a fine mesh in VASP, 2 runs (48 atoms): 425 to 491 s each on 32 vCPUs (AMD EPYC, Intel Xeon).", "LDA relaxation in VASP (48 atoms): 468 s on 32 vCPUs (Intel Xeon).", "LDA forces on displaced atoms in VASP, 3 runs (48 atoms): 1,049 to 1,477 s each on 32 vCPUs (AMD EPYC).", "LDA permittivity and Born charges by perturbation theory in VASP (48 atoms): 3,720 s on 32 vCPUs (AMD EPYC).", "LDA relaxation under constant forces in VASP, 2 runs (48 atoms): 198 to 1,235 s each on 32 vCPUs (AMD EPYC, Intel Xeon).", "LDA levels on a fine mesh in VASP (48 atoms): 319 s on 32 vCPUs (Intel Xeon).", "HSE06 single point in VASP (48 atoms): 1,944 s on 32 vCPUs (AMD EPYC).", "dielectric-dependent hybrid single point in VASP (48 atoms): 1,678 s on 32 vCPUs (AMD EPYC)."]}